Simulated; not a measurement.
{"formula": "TiNbPt2", "space_group": "P4/mmm", "property": "magnetic ground state among collinear orders", "method": {"name": "r²SCAN", "program": "dft", "known_error": "On metals with no moment on V to Ni or in an f shell in our tests, it told rightly whether a magnet has a net moment or is an antiferromagnet in 4 of 7, gave moments to 7 of 18 that have no magnetic order, and made weak magnets' moments several times too large. Its competing phases and elements may have used any of our builds. Put on one zero, their energies agreed within 0.13 meV per atom in nine of ten, but about one magnetic run in fifty ended in another state."}, "notes": ["The values leave out spin–orbit coupling."], "structure": {"cell": {"a": 3.95, "c": 4.026}, "sites": [["Ti", "1a", 0, 0, 0], ["Nb", "1c", 0.5, 0.5, 0], ["Pt", "2e", 0, 0.5, 0.5]], "relaxed_in": "r²SCAN", "starting_structure": "a calculated one from the Alexandria database"}, "values": {"magnetic_order": "none", "kind_of_order_is_decided_in_this_method": true, "net_moment_μB_per_formula_unit": 0.0}, "ground_state": {"method": "r²SCAN", "program": "dft", "energy_above_hull_meV_per_atom": 50}, "notes_on_the_results": {"notes": ["No lower state came from starting with parallel or opposed spins. The first, coarse run had moments, which died in the relaxation."]}}